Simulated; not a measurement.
{"formula": "Ba4Ti3O10", "space_group": "I4/mmm", "property": "Seebeck coefficient against doping and temperature", "of": {"carriers": "electrons"}, "method": {"name": "Boltzmann equation at a constant relaxation time, on HSE06's bands with spin–orbit coupling, as our own script fitted them to its levels and r²SCAN's", "program": "The DFT code and BoltzTraP2 26.3.1", "known_error": "In our only tests with gaps over 1 eV in r²SCAN, on three oxides and TiCoSb, whose gaps reach 2.2 eV, it fell short of all 14 measured coefficients, typically by a third. Our checks add no k-points between the lines that a note describes, so a value can occasionally be off by several times what they show, above all where many bands cross near an edge, as in a supercell."}, "notes": ["Each mass is that of one parabolic band with as many electrons and the same conductivity or Seebeck coefficient.", "While one sign of carrier conducts, the coefficient depends on how the relaxation time changes with energy, and not on its length. The second set of values has scattering in proportion to the density of states, which in doped crystals missed measurements by more, nearly always falling short, and sometimes had the wrong sign.", "The highest power factor is sought among the dopings of 10¹⁷ to 10²¹ per cm³ that give the coefficient the carriers' own sign, and leave the Fermi level within 0.5 eV of the gap.", "Doping only moves the Fermi level in the static crystal's bands, which is crude at 10²¹ per cm³. Phonon drag and polarons are left out, and whether the crystal can be so doped or so heated isn't calculated.", "The remaining notes are on the crystal's structure and ground state.", "The gap in r²SCAN is typically 20 to 30% too narrow, by our tests."], "caution": "Some of these results are doubtful; see the notes after them.", "values": {"net_doping_per_cm3": [1e+18, 1e+19, 1e+20, 1e+21], "seebeck_coefficient_microvolt_per_K": {"300 K": [-527, -330, -138, -25], "600 K": [-598, -400, -205, -57], "900 K": [-645, -447, -251, -93]}, "seebeck_coefficient_with_scattering_by_density_of_states_microvolt_per_K": {"300 K": [-510, -314, -128, -11], "600 K": [-575, -377, -180, -15], "900 K": [-610, -411, -214, -31]}, "seebeck_coefficient_by_axis_microvolt_per_K": {"a": {"300 K": [-527, -330, -138, -25], "600 K": [-598, -400, -205, -56], "900 K": [-644, -446, -251, -92]}, "c": {"300 K": [null, null, null, null], "600 K": [null, null, null, null], "900 K": [null, null, null, null]}}, "conductivity_over_relaxation_time_1e18_per_ohm_m_s": {"300 K": [0.042, 0.42, 4.1, 35], "600 K": [0.04, 0.4, 4.0, 33], "900 K": [0.038, 0.38, 3.7, 31]}, "conductivity_over_relaxation_time_by_axis_1e18_per_ohm_m_s": {"a": {"300 K": [0.063, 0.63, 6.1, 53], "600 K": [0.06, 0.6, 5.9, 50], "900 K": [0.057, 0.57, 5.6, 46]}, "c": {"300 K": [null, null, null, null], "600 K": [null, null, null, null], "900 K": [null, null, null, null]}}, "fermi_level_above_the_conduction_band_bottom_eV": {"300 K": [-0.1, -0.04, 0.04, 0.3], "600 K": [-0.25, -0.12, 0.01, 0.29], "900 K": [-0.41, -0.23, -0.04, 0.27]}, "conductivity_mass_in_electron_masses": {"300 K": [0.67, 0.67, 0.69, 0.8], "600 K": [0.7, 0.7, 0.71, 0.84], "900 K": [0.74, 0.74, 0.75, 0.9]}, "seebeck_mass_in_electron_masses": {"300 K": [1.3, 1.3, 1.2, 0.83], "600 K": [1.1, 1.1, 1.1, 0.96], "900 K": [1.1, 1.1, 1.1, 1.1]}, "highest_power_factor_over_relaxation_time_1e10_W_per_m_K2_s": {"300 K": 8.0, "600 K": 18, "900 K": 30}, "doping_at_that_power_factor_per_cm3": {"300 K": 7e+19, "600 K": 2e+20, "900 K": 4e+20}, "seebeck_coefficient_at_that_power_factor_microvolt_per_K": {"300 K": -162, "600 K": -157, "900 K": -150}, "gap_of_these_bands_eV": 3.22}, "structure": {"cell": {"a": 4.002, "c": 29.332}, "sites": [["Ba", "4e", 0, 0, 0.2987], ["Ba", "4e", 0, 0, 0.4325], ["Ti", "2a", 0, 0, 0], ["Ti", "4e", 0, 0, 0.1373], ["O", "4c", 0, 0.5, 0], ["O", "4e", 0, 0, 0.0679], ["O", "4e", 0, 0, 0.2033], ["O", "8g", 0, 0.5, 0.1369]], "relaxed_in": "r²SCAN", "starting_structure": "a guess, made by putting other elements into another crystal's structure, and relaxing or resizing it with learned potentials"}, "ground_state": {"method": "r²SCAN", "program": "dft", "energy_above_hull_meV_per_atom": 7, "magnetic_order": "none"}, "notes_on_the_results": {"notes": ["The bands are r²SCAN's, corrected by a fit to HSE06's own levels at 36 k-points. Near the edges the fit misses a point that is left out of it by about 2 meV, on average.", "The bands have a gap of 3.22 eV, against a gap of 2.15 eV in r²SCAN with spin–orbit coupling.", "The sums count the calculated bands' states within 1.2 eV of the band edges, with BoltzTraP2's limit on the Fermi function's argument (fd._FD_XMAX) set to 60. For the second set, our script finds the mean squared velocity at each energy in bins of 0.005 meV, on up to eight randomly shifted k-meshes.", "BoltzTraP2 interpolated the bands from 173 k-points that symmetry leaves distinct, and misses further points near the edges by about 3 meV. The crystal's lattice planes lie up to 14.7 Å apart, so each k-point near a band edge was put on a line of 12 across the zone, at right angles to those planes. As a check, the sums were repeated with lines of half as many, and with a Fourier series that is smoother from one line to the next, each time with other random shifts. That changes the given tables of Seebeck coefficients and conductivities by 5% or less, with a coefficient's size taken as at least 86 μV/K and at most 500. Any that it changes by over 5%, or doesn't give, is null, as is an axis's coefficient wherever its conductivity is. So is any mass or power factor that rests on one, or itself changes by over 10%, or whose best doping isn't settled. The values along an axis are null wherever it conducts under 2% as well as the best, since the fit's errors of a few meV can exceed the bands' own dispersion along it.", "The values without an axis are for grains of all orientations side by side. It can conduct under 5% as well along c as it does at best, so the coefficient there is of little use."]}, "run_times": {"this_property": ["r²SCAN+SOC single point with band energies, 4 runs (17 atoms, 49 k-points): from 10 s (bands at 6 k-points) to 23 s (bands at 53 k-points) on 16 vCPUs (AMD EPYC), summing to 61 s.", "Gaussian-process model of a hybrid's correction to the bands, 3 runs: 1 to 2 s each on 4 vCPUs (Intel Xeon), summing to 5 s.", "HSE06+SOC single point with band energies, 3 runs (17 atoms, 25 k-points, light settings): from 93 s (bands at 12 k-points) to 95 s (bands at 9 k-points) on 16 vCPUs (AMD EPYC), summing to 4.7 min.", "r²SCAN+SOC single point with band energies, 2 runs (17 atoms, 49 k-points): 54 s (bands at 66 k-points) and 56 s (bands at 65 k-points) on 16 vCPUs (Intel Xeon).", "BoltzTraP2, band interpolation and Boltzmann transport, 3 runs (17 atoms, 18 bands): from 24 s (94 irreducible k-points) to 33 s (173 irreducible k-points) on 4 vCPUs (AMD EPYC), summing to 87 s.", "Together these used 2.1 vCPU-hours."]}}